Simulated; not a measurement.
{"title": "AsH₃(g) + Cl* → AsH₂* + HCl(g), at a surface In atom on InP(110)", "sort": "exchange with a surface group", "process": "epitaxy on InP from the vapour, or its doping, pretreatment or contamination", "equation": "AsH₃(g) + Cl* → AsH₂* + HCl(g)", "surface": "InP(110): unreconstructed, and the face of cleavage rather than the usual one of growth. It is clean but for the reacting site. The site is two bonded surface atoms (In and P), of which the first bears Cl and the second H. The step takes place at the first of those two atoms. In the equation, * marks a group on the surface.", "molecules": ["arsine"], "series": [{"series": "exchange with a surface group, as the reaction changes (crystal: InP; face: (110); cover of the other sites: none; other atom's group: H; at a surface In atom)", "what_changes": "the reaction", "here": "AsH₃(g) + Cl* → AsH₂* + HCl(g)"}, {"series": "exchange with a surface group, as the face changes (reaction: AsH₃(g) + Cl* → AsH₂* + HCl(g); crystal: InP; cover of the other sites: none; other atom's group: H; at a surface In atom)", "what_changes": "the face", "here": "(110)"}, {"series": "exchange with a surface group, as the crystal changes (reaction: AsH₃(g) + Cl* → AsH₂* + HCl(g); face: (110); cover of the other sites: none; other atom's group: H)", "what_changes": "the crystal", "here": "InP, at a surface In atom"}], "method": {"slab": "The slab has 5 atomic layers, and was built at the bulk's r²SCAN+rVV10 lattice constants. Its lowest layer is held, as is the underside's ending of H. The top's reconstruction and cover were chosen, and weren't tested against others. For this record DFT relaxed all but the 24 held atoms of the slab's 74 (In₃₀P₃₀H₁₃Cl), in a periodic cell of 12.49 by 11.77 Å at 90° (1.47 nm²) that is 25 Å high.", "dft": "Plane-wave PAW DFT in our DFT code, with a cutoff of 510 eV (around which the plane waves fade out), a 2×2 mesh of k-points shifted from Γ by 0.5 and 0.5 of a step, Gaussian smearing of 0.02 eV and a dipole correction. Each gas is one molecule in a box, at the same cutoff. Structures were converged on r²SCAN+rVV10's own forces, to 0.03 eV/Å unless a doubt says otherwise, by our optimiser, in which a learned potential only chooses the next point. Each energy is then a single point with a search for lower electronic states, magnetic ones included. The values in HSE06-D3(BJ), rev-vdW-DF2, RPBE and ωB97M-V are such single points on r²SCAN+rVV10's structures, and not those methods' own minima or saddles. RPBE has no dispersion term, so can put a state that dispersion binds, as it does a large adsorbed molecule, far too high.", "search": "Paths were searched with the potential PET-MAD (PET-MAD-S 1.6, learned from r²SCAN without spin), with D3(BJ) added. From 1 choice of reacting atoms it relaxed 104 poses with the bonds half made, tried to climb from 11 of them to saddles, and drove the bonds from 10 other starts, and found 15 paths, repeats included. 2 of the lowest paths were then tried in DFT. The record gives one that runs downhill from the gas if there is one, and otherwise the lowest, preferring those without side reactions. Each saddle has a negative curvature in DFT, and was followed down on both sides. A lower path, or another reaction altogether, may exist. Any barrier between the gas and the path's start wasn't searched for in DFT.", "zero_point_terms": "They are harmonic, from the vibrations of 10 atoms at and around the reacting bonds, with all the others held. Each is for r²SCAN+rVV10's own states, and needn't suit a method whose value is between others.", "warnings": "The optimiser's points go through the program's interface for dynamics, which can warn of a trajectory's energy whenever the search jumps to an unrelated structure. A real change of electronic state at a given structure shows against its single point, and is then listed as a doubt."}, "known_errors": ["This sort of step hasn't been checked against measurements. Where 17 of our saddles' energies from the gas were set against experiments, mostly for small molecules on silicon and metals, r²SCAN+rVV10 was off by 0.38 eV on average (70% of their mean size), and too low in 16. On the same structures the error was 0.30 eV (55%) in rev-vdW-DF2, 0.28 eV (51%) in RPBE.", "In 94 random steps of this kind, a second search with two to four times the tries found a path more than 0.1 eV lower, or one with no barrier, in 6, where barriers averaged 1.0 eV. Six slower ones hadn't ended, and neither search can find a mechanism that wasn't among its routes.", "On our structures, mostly of non-metals, VASP's single points repeated 133 of r²SCAN+rVV10's barriers to 0.008 eV on average (1% of their mean size), and 159 reaction energies to 0.012 eV (1%). A finer k-mesh moved such values by under 0.01 eV on average (under 1%), and by 0.17 eV at most.", "Energies are electronic ones, extrapolated to no smearing, with no zero-point, thermal or entropy terms and no spin–orbit coupling. They hold for this slab and coverage, and the slab's size wasn't varied for this case."], "doubts": ["Some of these results are doubtful; see the notes after them."], "reacting_bonds": {"site_and_mechanism": "the molecule's H atom bonds to the surface group's Cl atom, and the rest of the molecule stays on the surface", "bonds_to_form": ["H76–Cl74"], "bonds_to_break": ["As75–H76"], "pairs_that_the_search_drew_together": ["As75–In8"], "bonds_free_to_break_or_stay": ["In8–Cl74"]}, "outcome": "One saddle was found on the path. The path's largest rise is from the adsorbed complex to the products apart.", "values": [{"quantity": "barrier", "definition": "The energy of the saddle less that of the adsorbed complex. The path itself starts 0.23 eV above the latter, and no barrier between those two was calculated.", "eV": {"r²SCAN+rVV10": 1.24, "HSE06-D3(BJ)": 1.26, "rev-vdW-DF2": 1.09, "RPBE": 0.98, "ωB97M-V": 1.28}, "agreement": "The slab's 4 methods with dispersion span 0.19 eV, or 15% of r²SCAN+rVV10's value.", "zero_point_term_to_add_eV": {"r²SCAN+rVV10": -0.04}}, {"quantity": "saddle's energy from the gas", "definition": "The energy of the saddle less that of the reactants apart. It's negative where the saddle lies below the gas's level.", "eV": {"r²SCAN+rVV10": 0.37, "HSE06-D3(BJ)": 0.22, "rev-vdW-DF2": 0.38, "RPBE": 0.76, "ωB97M-V": 0.39}, "agreement": "The slab's 4 methods with dispersion agree on the sign, and span 0.17 eV, or 46% of r²SCAN+rVV10's value. RPBE, without dispersion, has the same sign as r²SCAN+rVV10.", "zero_point_term_to_add_eV": {"r²SCAN+rVV10": 0.02}}, {"quantity": "reverse barrier", "definition": "The energy of the saddle less that of the path's end.", "eV": {"r²SCAN+rVV10": 0.01, "HSE06-D3(BJ)": 0.02, "rev-vdW-DF2": 0.02, "RPBE": 0.0, "ωB97M-V": 0.02}, "agreement": "The slab's 4 methods with dispersion span 0.01 eV.", "zero_point_term_to_add_eV": {"r²SCAN+rVV10": 0.0}}, {"quantity": "largest rise", "definition": "Each method's own largest rise from one state to a later one, between the reactants and the products, among the states that it calculated. In r²SCAN+rVV10 it's from the adsorbed complex to the products apart.", "eV": {"r²SCAN+rVV10": 1.65, "HSE06-D3(BJ)": 1.69, "rev-vdW-DF2": 1.41, "RPBE": 1.01, "ωB97M-V": 1.71}, "agreement": "The slab's 4 methods with dispersion span 0.30 eV, or 18% of r²SCAN+rVV10's value.", "zero_point_term_to_add_eV": {"r²SCAN+rVV10": -0.08}}, {"quantity": "adsorption energy", "definition": "The energy of the adsorbed complex less that of the reactants apart. It's negative where the gas binds, before it reacts. Only places near the reacting sites were searched.", "eV": {"r²SCAN+rVV10": -0.87, "HSE06-D3(BJ)": -1.04, "rev-vdW-DF2": -0.71, "RPBE": -0.23, "ωB97M-V": -0.89}, "agreement": "The slab's 4 methods with dispersion agree on the sign, and span 0.33 eV, or 38% of r²SCAN+rVV10's value. RPBE, without dispersion, has the same sign as r²SCAN+rVV10.", "zero_point_term_to_add_eV": {"r²SCAN+rVV10": 0.06}}, {"quantity": "reaction energy", "definition": "The energy of the products apart less that of the reactants apart. It's negative where the step releases energy. The surface after was relaxed from this path's end, and may not be in its lowest form.", "eV": {"r²SCAN+rVV10": 0.78, "HSE06-D3(BJ)": 0.65, "rev-vdW-DF2": 0.7, "RPBE": 0.78, "ωB97M-V": 0.82}, "agreement": "The slab's 4 methods with dispersion agree on the sign, and span 0.17 eV, or 22% of r²SCAN+rVV10's value. RPBE, without dispersion, has the same sign as r²SCAN+rVV10.", "zero_point_term_to_add_eV": {"r²SCAN+rVV10": -0.02}}, {"quantity": "reaction energy to the lowest product found", "definition": "The same equation's energy, to the lowest product of a separate search over sites and conformers, which a learned potential proposed and DFT relaxed. No path to that product was calculated. This case's series take this value. In it In7 is bonded to P6, P19, As75 and P4; In8 is bonded to P5, P20 and P4; As75 is bonded to H77, H78 and In7.", "eV": {"r²SCAN+rVV10": 0.49, "HSE06-D3(BJ)": 0.35, "rev-vdW-DF2": 0.42, "RPBE": 0.48, "ωB97M-V": 0.48}, "agreement": "The slab's 4 methods with dispersion agree on the sign, and span 0.14 eV, or 29% of r²SCAN+rVV10's value. RPBE, without dispersion, has the same sign as r²SCAN+rVV10."}, {"quantity": "reaction energy before anything leaves", "definition": "The energy of the path's end less that of the reactants apart.", "eV": {"r²SCAN+rVV10": 0.35, "HSE06-D3(BJ)": 0.2, "rev-vdW-DF2": 0.36, "RPBE": 0.76, "ωB97M-V": 0.37}, "agreement": "The slab's 4 methods with dispersion agree on the sign, and span 0.17 eV, or 49% of r²SCAN+rVV10's value. RPBE, without dispersion, has the same sign as r²SCAN+rVV10.", "zero_point_term_to_add_eV": {"r²SCAN+rVV10": 0.02}}, {"quantity": "desorption energy of what leaves", "definition": "The energy of the products apart less that of the path's end. It includes the surface's relaxation afterwards, and no barrier to it was searched for.", "eV": {"r²SCAN+rVV10": 0.43, "HSE06-D3(BJ)": 0.45, "rev-vdW-DF2": 0.34, "RPBE": 0.02, "ωB97M-V": 0.45}, "agreement": "The slab's 4 methods with dispersion agree on the sign, and span 0.11 eV, or 26% of r²SCAN+rVV10's value.", "zero_point_term_to_add_eV": {"r²SCAN+rVV10": -0.04}}], "rate_constants": {"about": "log₁₀ of rates in s⁻¹ over one saddle at one site, by harmonic transition-state theory. Each takes its method's energies, and r²SCAN+rVV10's quantum vibrations of the atoms that the zero-point terms cover, with those under 50 cm⁻¹ raised to that. The spread is that of the methods with dispersion. It isn't the whole error, since tunnelling, other paths, anharmonic motion and the other atoms' entropy are left out. None is given where a barrier is too low for the theory, or from a molecule that the method binds by under 3kT. They haven't been checked against measurements, and aren't rates of growth or etching.", "tables": [{"of": "From the gas over the saddle. It's for a free site and an ideal gas at 1 Torr, and holds while adsorbed molecules mostly desorb again. None is given where they would mostly fill the site. The products lie above this saddle, so the whole step can be far slower.", "rates": [{"celsius": 400, "log10_per_second": {"r²SCAN+rVV10": -0.4, "HSE06-D3(BJ)": 0.7, "rev-vdW-DF2": -0.5, "RPBE": -3.4, "ωB97M-V": -0.6}, "spread_in_decades": 1.3}, {"celsius": 550, "log10_per_second": {"r²SCAN+rVV10": 0.3, "HSE06-D3(BJ)": 1.2, "rev-vdW-DF2": 0.2, "RPBE": -2.1, "ωB97M-V": 0.1}, "spread_in_decades": 1.1}, {"celsius": 700, "log10_per_second": {"r²SCAN+rVV10": 0.8, "HSE06-D3(BJ)": 1.5, "rev-vdW-DF2": 0.7, "RPBE": -1.3, "ωB97M-V": 0.6}, "spread_in_decades": 0.9}]}, {"of": "From the adsorbed complex over the saddle. The molecule can desorb instead, so this doesn't rank gases by how readily they react. The products lie above this saddle, so the whole step can be far slower.", "rates": [{"celsius": 400, "log10_per_second": {"r²SCAN+rVV10": 3.9, "HSE06-D3(BJ)": 3.8, "rev-vdW-DF2": 5.1, "RPBE": null, "ωB97M-V": 3.6}, "spread_in_decades": 1.5}, {"celsius": 550, "log10_per_second": {"r²SCAN+rVV10": 5.6, "HSE06-D3(BJ)": 5.5, "rev-vdW-DF2": 6.5, "RPBE": null, "ωB97M-V": 5.3}, "spread_in_decades": 1.2}, {"celsius": 700, "log10_per_second": {"r²SCAN+rVV10": 6.8, "HSE06-D3(BJ)": 6.7, "rev-vdW-DF2": 7.6, "RPBE": null, "ωB97M-V": 6.5}, "spread_in_decades": 1.1}]}]}, "states": {"about": "All of these are r²SCAN+rVV10's, unless a key names another method. An atom's number is its place in the cell, and a bonded neighbour is any atom within about 1.3 times the sum of the covalent radii, which at a saddle can be a mere contact. Energies count from the surface before the step, with any arriving gas far away. An imaginary wavenumber is from DFT's curvature along a direction that the optimiser's model gave, so its size is a lower limit. Stiff vibrations are the harmonic ones above 1300 cm⁻¹, of the atoms around the reacting bonds alone. A slab's gap and edges are those of the whole thin slab at its k-points, surface states and underside included, so they aren't the material's own. Those points omit Γ, so they can overstate even the slab's gap, and serve only to compare states. Where a molecule has no bound empty level, its LUMO is a state of its box. The dipole is the whole cell's, and is positive where its positive end is on top.", "in_order": [{"state": "the surface before the step", "is": "a minimum", "lengths_Å": {"In8–Cl74": 2.38}, "stiff_vibrations_per_cm": [2400], "bonded_neighbours_Å": {"In8": "Cl74 2.38, P5 2.52, P20 2.55, P4 2.63", "Cl74": "In8 2.38"}, "bader_charges_e": {"In8": 1.14, "Cl74": -0.64}, "gap_eV": {"r²SCAN+rVV10": 2.02, "HSE06-D3(BJ)": 2.45}, "band_edges_from_the_vacuum_eV": {"r²SCAN+rVV10": {"highest_filled": -5.91, "lowest_empty": -3.88}, "HSE06-D3(BJ)": {"highest_filled": -6.13, "lowest_empty": -3.69}}, "dipole_e_Å": -0.27}, {"state": "the arriving gas", "is": "a molecule of AsH₃", "lengths_Å": {"As75–H76": 1.52}, "stiff_vibrations_per_cm": [2189, 2204, 2204], "bonded_neighbours_Å": {"As75": "H78 1.52, H77 1.52, H76 1.52", "H76": "As75 1.52"}, "bader_charges_e": {"As75": 0.75, "H76": -0.25}, "homo_lumo_gap_eV": {"r²SCAN+rVV10": 6.79, "HSE06-D3(BJ)": 6.85}}, {"state": "the adsorbed complex", "is": "a minimum off the path, the lowest that was found with the gas whole, which may lie at another site", "energy_eV": -0.87, "lengths_Å": {"As75–H76": 1.5, "As75–In7": 2.79, "H78–P10": 2.69}, "stiff_vibrations_per_cm": [2196, 2259, 2275, 2393], "bonded_neighbours_Å": {"In7": "P6 2.50, P19 2.52, P4 2.56, As75 2.79", "P10": "In1 2.50, In2 2.51, In22 2.57", "As75": "H76 1.50, H77 1.50, H78 1.50, In7 2.79", "H76": "As75 1.50", "H78": "As75 1.50"}, "bader_charges_e": {"In7": 0.93, "P10": -0.82, "As75": 0.7, "H76": -0.19, "H78": -0.15, "sum over the atoms from the gas": 0.16}, "gap_eV": {"r²SCAN+rVV10": 2.07, "HSE06-D3(BJ)": 2.5}, "dipole_e_Å": 0.14, "other_bonds_since_the_reactants": "In7–As75 formed"}, {"state": "the path's start", "is": "a minimum", "energy_eV": -0.64, "lengths_Å": {"H76–Cl74": 4.46, "As75–H76": 1.51, "As75–In8": 4.96, "In8–Cl74": 2.38}, "other_bonds_since_the_reactants": "In2–As75 formed"}, {"state": "the saddle", "is": "a saddle", "energy_eV": 0.37, "lengths_Å": {"H76–Cl74": 1.29, "As75–H76": 3.57, "As75–In8": 4.6, "In8–Cl74": 2.92}, "angles_deg": {"As75–H76–Cl74": 154, "In8–Cl74–H76": 84}, "imaginary_wavenumber_per_cm": 26, "stiff_vibrations_per_cm": [2154, 2184, 2401, 2818], "bonded_neighbours_Å": {"In8": "P5 2.47, P20 2.49, P4 2.57, Cl74 2.92", "Cl74": "H76 1.29, In8 2.92", "As75": "H77 1.52, H78 1.52, In2 2.66", "H76": "Cl74 1.29"}, "bader_charges_e": {"In8": 0.96, "Cl74": -0.3, "As75": 0.17, "H76": 0.33}, "gap_eV": {"r²SCAN+rVV10": 1.97, "HSE06-D3(BJ)": 2.4}, "dipole_e_Å": 0.11, "other_bonds_since_the_reactants": "In2–As75 formed"}, {"state": "the path's end", "is": "a minimum", "energy_eV": 0.35, "lengths_Å": {"H76–Cl74": 1.29, "As75–H76": 4.59, "As75–In8": 4.73, "In8–Cl74": 2.88}, "stiff_vibrations_per_cm": [2156, 2183, 2399, 2878], "bonded_neighbours_Å": {"In8": "P5 2.48, P20 2.49, P4 2.57, Cl74 2.88", "Cl74": "H76 1.29, In8 2.88", "As75": "H77 1.52, H78 1.52, In2 2.65", "H76": "Cl74 1.29"}, "bader_charges_e": {"In8": 0.96, "Cl74": -0.29, "As75": 0.19, "H76": 0.32}, "gap_eV": {"r²SCAN+rVV10": 1.94, "HSE06-D3(BJ)": 2.37}, "dipole_e_Å": 0.16, "other_bonds_since_the_reactants": "In2–As75 formed"}, {"state": "the surface after the step", "is": "a minimum", "lengths_Å": {"As75–In8": 4.75}, "stiff_vibrations_per_cm": [2162, 2186, 2394], "bonded_neighbours_Å": {"In8": "P5 2.46, P20 2.48, P4 2.56", "As75": "H77 1.52, H78 1.52, In2 2.64"}, "bader_charges_e": {"In8": 0.9, "As75": 0.2}, "gap_eV": {"r²SCAN+rVV10": 1.85, "HSE06-D3(BJ)": 2.29}, "band_edges_from_the_vacuum_eV": {"r²SCAN+rVV10": {"highest_filled": -5.59, "lowest_empty": -3.74}, "HSE06-D3(BJ)": {"highest_filled": -5.82, "lowest_empty": -3.53}}, "dipole_e_Å": -0.09, "other_bonds_since_the_reactants": "In2–As75 formed"}, {"state": "the leaving gas", "is": "a molecule of HCl", "lengths_Å": {"H76–Cl74": 1.28}, "stiff_vibrations_per_cm": [2973], "bonded_neighbours_Å": {"Cl74": "H76 1.28", "H76": "Cl74 1.28"}, "bader_charges_e": {"Cl74": -0.29, "H76": 0.29}, "homo_lumo_gap_eV": {"r²SCAN+rVV10": 7.77, "HSE06-D3(BJ)": 8.29}}]}, "structures": {"about": "Positions in Å of the reacting groups and the atoms that hold them, with the vacuum along +z. The slab is periodic in its plane, so two bonded atoms may be printed a cell apart. The minima and saddles are r²SCAN+rVV10's.", "the path's start": "In2 4.18 -0.39 15.48; P4 2.09 4.43 15.58; P5 6.26 4.09 15.99; In8 4.37 5.74 15.74; P20 4.17 7.25 13.70; Cl74 4.10 7.02 17.73; As75 4.50 1.25 17.85; H76 3.92 2.59 18.21; H77 5.90 1.53 18.29; H78 4.05 0.52 19.08", "the saddle": "In2 4.17 -0.17 15.86; P4 2.06 4.44 15.54; P5 6.28 4.09 15.97; In8 4.37 5.54 15.38; P20 4.17 7.32 13.64; Cl74 4.10 6.39 18.16; As75 4.11 1.64 17.80; H76 4.34 5.15 18.42; H77 5.55 1.39 18.18; H78 3.60 0.62 18.81", "the path's end": "In2 4.17 -0.20 15.86; P4 2.06 4.45 15.55; P5 6.27 4.12 16.00; In8 4.36 5.58 15.37; P20 4.17 7.32 13.61; Cl74 4.13 7.03 17.85; As75 4.03 1.56 17.84; H76 4.72 6.06 18.45; H77 5.51 1.43 18.16; H78 3.66 0.46 18.82"}, "notes_on_the_results": {"doubts": ["At the saddle none of the step's own bonds is clearly forming or breaking: each is either well beyond a bond's length or little changed by the unstable mode, in which H76 moves most. So it's either a very loose saddle or that of another motion on the way, such as a group's turning. Values that rest on it are this path's, and a better path may lie lower.", "In the adsorbed complex, from which the barrier counts, the gas is bonded to In7 and not to the reacting site. By the saddle that hold has given way to In2–As75, and the value includes that change.", "In its lowest product the fragment is on a neighbouring In atom, and the group's own site is bare, so the reaction energy includes any difference between those sites."]}, "run_times": ["relaxations with the learned potential PET-MAD and D3(BJ) (74 atoms): 25 s on 8 vCPUs (AMD EPYC).", "search for the step's paths with the learned potential PET-MAD and D3(BJ), 2 runs (78 atoms): 1,449 to 2,092 s each on 16 vCPUs (AMD EPYC, Intel Xeon).", "r²SCAN+rVV10 relaxation in our DFT code, with the learned potential PET-MAD choosing the steps, 11 runs (74 to 78 atoms): 45 to 241 s each on 16 vCPUs (AMD EPYC, Intel Xeon).", "r²SCAN+rVV10 single point in our DFT code, with a search for lower electronic states, 14 runs (74 to 78 atoms): 89 to 343 s each on 16 vCPUs (AMD EPYC, Intel Xeon, Intel Xeon 6975P-C).", "r²SCAN+rVV10 relaxation of a molecule in our DFT code, with the learned potential PET-MAD choosing the steps, 2 runs (2 to 4 atoms): 14 to 18 s each on 8 vCPUs (AMD EPYC).", "r²SCAN+rVV10 single point of a molecule in our DFT code, with a search for lower electronic states, 2 runs (2 to 4 atoms): 15 to 17 s each on 8 vCPUs (AMD EPYC).", "r²SCAN+rVV10 search for saddles and their ends in our DFT code, with the learned potential PET-MAD choosing the steps (78 atoms): 1,373 s on 16 vCPUs (Intel Xeon).", "rev-vdW-DF2 single point of a molecule in our DFT code, with a search for lower electronic states, 2 runs (2 to 4 atoms): 11 to 16 s each on 8 vCPUs (AMD EPYC).", "RPBE single point of a molecule in our DFT code, with a search for lower electronic states, 2 runs (2 to 4 atoms): 7 to 11 s each on 8 vCPUs (AMD EPYC).", "HSE06-D3(BJ) single point of a molecule in our DFT code, with a search for lower electronic states, 2 runs (2 to 4 atoms): 12 to 18 s each on 8 vCPUs (AMD EPYC).", "ωB97M-V single point of a molecule in our DFT code, with a search for lower electronic states, 2 runs (2 to 4 atoms): 36 to 42 s each on 8 vCPUs (AMD EPYC).", "rev-vdW-DF2 single point in our DFT code, with a search for lower electronic states, 2 runs (74 to 76 atoms): 58 to 228 s each on 16 vCPUs (AMD EPYC, Intel Xeon).", "RPBE single point in our DFT code, with a search for lower electronic states, 2 runs (74 to 76 atoms): 105 to 110 s each on 16 vCPUs (Intel Xeon).", "HSE06-D3(BJ) single point in our DFT code, with a search for lower electronic states, 2 runs (74 to 76 atoms): 20 s each on one H100.", "ωB97M-V single point in our DFT code, with a search for lower electronic states, 2 runs (74 to 76 atoms): 58 s each on one H100.", "rev-vdW-DF2 single points on 4 structures in our DFT code, with a search for lower electronic states (78 atoms): 270 s on 16 vCPUs (AMD EPYC).", "RPBE single points on 4 structures in our DFT code, with a search for lower electronic states (78 atoms): 231 s on 16 vCPUs (AMD EPYC).", "HSE06-D3(BJ) single points on 4 structures in our DFT code, with a search for lower electronic states (78 atoms): 74 s on one H100.", "ωB97M-V single points on 4 structures in our DFT code, with a search for lower electronic states (78 atoms): 221 s on one H100.", "r²SCAN+rVV10 force constants by finite differences in our DFT code, 5 runs (74 to 78 atoms): 567 to 1,288 s each on 16 vCPUs (AMD EPYC, Intel Xeon).", "r²SCAN+rVV10 force constants by finite differences in our DFT code, 2 runs (2 to 4 atoms): 34 to 38 s each on 8 vCPUs (AMD EPYC).", "search for the lowest product with the learned potential PET-MAD and D3(BJ), 2 runs (78 atoms): 137 to 141 s each on 16 vCPUs (Intel Xeon)."]}